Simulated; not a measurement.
{"step": "CH3OH* → CH2OH* + H*", "covered_by": "CO*, 10 in the cell, or 9.9 a nm²", "face": "Rh(111)", "about": "Part of a network of reactions for the thermal atomic layer deposition of Rh on itself. The slab was cut from the crystal at rev-vdW-DF2's lattice (a = 3.811 Å), and is 6.6 Å thick, with its lowest 50% of atoms held. In rev-vdW-DF2's tests of this slab with Cl, CO and an adatom, a finer k-mesh than the energies' moved an energy of adsorption by up to 0.01 eV (0.6%), a wider cell (where the site was the same) by 0.04 eV (2.1%), and more held layers by 0.06 eV (3.0%), where the percentages are of those energies' mean size. The clean slab has no moment in rev-vdW-DF2, but r²SCAN+rVV10 has a magnetic state that is 3 meV an atom lower, which isn't used.", "method": "Plane-wave PAW DFT in our DFT code. rev-vdW-DF2 made the structures and vibrations, from starts that learned potentials proposed, and r²SCAN+rVV10, optB88-vdW and RPBE are single points on those structures. optB88-vdW is close kin to rev-vdW-DF2, so their agreement shows little. RPBE has no dispersion, so it binds large fragments too weakly, to the slab and to each other. A star marks what is adsorbed. Energies are electronic, with no zero-point energy unless they say so. PET-MAD ran with D3 dispersion. The slab is Rh64, with its lowest 32 atoms held, in a cell of 1.01 nm² by 25 Å, with a dipole correction. Its k-mesh is 2×2 shifted for structures and 3×3 shifted for energies, which are extrapolated from a Gaussian smearing of 0.2 eV. Each energy had a search for lower electronic states. rev-vdW-DF2's also tested for a magnet, and the other methods have spin only where it found one. In a bond or a structure the slab's atoms are marked (s) and the layer's (l), and z is from the slab's highest atom under the layer alone. Atoms count as bonded within 1.22 times the sum of their covalent radii plus 0.1 Å, and hollows of different stacking aren't told apart. Wavenumbers are with the slab held still, so by the reduced mass the stretch of a bond to one of its atoms is too low, by up to about half where that atom is much the lighter. The layer is held still too, so the stretch of a heavy atom's bond to one of its light atoms can be several times too low. The layer's copies are spectators, and whatever the equation names is added to them. Every structure has that same count, which stay whole on the slab but are arranged anew, and its energy is taken against the layer alone, as its own search arranged it, which needn't be the lowest way. What is added can squeeze the spectators into the rest of a small cell, which can cost more than on a wide face at this coverage. Only a metal atom that is added, bare or in a complex, may bond to spectators, and not if one of its ligands is their like. Any other bond to one counts as another species, and so as another step. Whether such a layer would form, or last at a process's temperature, isn't tested here. Each reactant and product is at its lowest found, in a cell of its own with the whole layer.", "the_layer_alone_in_rev-vdW-DF2": {"copies_by_their_bonds": {"C to 3 Rh": 6, "C to 2 Rh": 2, "C to 1 Rh": 2}}, "search": "The learned potential PET-MAD began 18 scans and 40 guesses with the bonds half made, tried tops in 112 further arrangements of the spectators, and refined the lowest. DFT tried 3 of its lowest paths, and a lower one may exist. Moves between sites, of the spectators too, are taken to be faster than the step.", "known_errors": ["Against 15 barriers of small molecules on Ru, Rh, Ir and NiAl, derived from measurements (three are those of functionals that match molecular beams, one of them RPBE), the mean absolute error was 0.41 eV (46% of the mean size) in rev-vdW-DF2, 0.50 (55%) in r²SCAN+rVV10, 0.35 (39%) in optB88-vdW and 0.16 (18%) in RPBE. On average rev-vdW-DF2 put the 7 from the gas 0.56 eV (77%) too low, the 5 splittings on the surface 0.29 eV (31%) too low and the 3 recombinations 0.28 eV (22%) too high. In rev-vdW-DF2, 29 differences between them of over 0.2 eV (0.87 on average) were 58% off, and 86% had the right sign. So rev-vdW-DF2 missed our pass mark (0.2 eV and 25%, with differences under 50% off and 85% right in sign). RPBE met it. Trends between faces are barely tested. No measured case had a halogen, a precursor or a large ligand, or was on Mo or a silicide.", "That check is of clean faces. Among spectators only two values were checked, water's binding among O on Ru and CO's barrier to burning among O on Rh (with 0.44 of a layer, against the measured 0.5), and the mean absolute error was 0.18 eV (20% of the mean size) in rev-vdW-DF2, 0.33 (37%) in r²SCAN+rVV10, 0.18 (21%) in optB88-vdW and 0.27 (30%) in RPBE. These are too few for a pass.", "A lower arrangement may exist. A fragment that is no step's reactant has seldom had such a start.", "Of 161 random states and tops on covered faces, a search twice as long from another seed found one lower by over 0.1 eV for 29 (18%), by 1.12 eV at most, and only a higher one for 25. It found one for 1 of the 2 that had none.", "In 14 random cases with no spin in the narrower cells, VASP's r²SCAN+rVV10 gave the saddles' heights over their two ends within 0.008 eV of this program's on average (1.0% of their mean size), and 0.04 eV at worst."], "outcome": "The top is a saddle that was converged on DFT's forces, with a negative curvature along its mode. DFT relaxations from its two sides gave the structures before and after it. Those could stop at 0.05 eV/Å, so either may be a shelf and no true minimum.", "top_above_the_reactants_eV": {"covered": {"rev-vdW-DF2": 0.93, "r²SCAN+rVV10": 1.04, "optB88-vdW": 0.98, "RPBE": 0.91, "range": "0.13 eV, 13% of their mean size (0.11 eV without RPBE)"}, "clean": {"rev-vdW-DF2": 0.68, "r²SCAN+rVV10": 0.65, "optB88-vdW": 0.79, "RPBE": 0.89}}, "top_above_the_free_molecule_eV": {"covered": {"rev-vdW-DF2": 0.2, "r²SCAN+rVV10": 0.05, "optB88-vdW": 0.21, "RPBE": 1.36, "range": "1.31 eV, 288% of their mean size (0.16 eV without RPBE)", "signs": "agree"}, "clean": {"rev-vdW-DF2": 0.02, "r²SCAN+rVV10": -0.18, "optB88-vdW": 0.1, "RPBE": 0.86}}, "top_above_the_products_eV": {"covered": {"rev-vdW-DF2": 0.33, "r²SCAN+rVV10": 0.49, "optB88-vdW": 0.39, "RPBE": 0.18, "range": "0.31 eV, 89% of their mean size (0.16 eV without RPBE)"}, "clean": {"rev-vdW-DF2": 0.81, "r²SCAN+rVV10": 0.86, "optB88-vdW": 0.83, "RPBE": 0.78}}, "reaction_energy_eV": {"covered": {"rev-vdW-DF2": 0.6, "r²SCAN+rVV10": 0.55, "optB88-vdW": 0.6, "RPBE": 0.74, "range": "0.19 eV, 31% of their mean size (0.05 eV without RPBE)", "signs": "agree"}, "clean": {"rev-vdW-DF2": -0.13, "r²SCAN+rVV10": -0.22, "optB88-vdW": -0.04, "RPBE": 0.12}}, "rise_of_the_top_from_the_clean_face_eV": {"rev-vdW-DF2": 0.18, "r²SCAN+rVV10": 0.23, "optB88-vdW": 0.11, "RPBE": 0.49, "range": "0.38 eV, 150% of their mean size (0.12 eV without RPBE)", "signs": "agree"}, "rates": {"about": "By transition-state theory, at kT/h over the highest in free energy of the top and the two sides, with no tunnelling, diffusion or count of equivalent paths. Where two fragments meet, a constant is per site, and is to be multiplied by both coverages. The adsorbate's atoms vibrate harmonically on a rigid slab, with imaginary modes and those under 50 cm⁻¹ raised to that, which understates the entropy of what is loosely bound. They leave out the layer's own vibrations and the entropy of its arrangements.", "°C": [200, 300, 400], "forward": {"rev-vdW-DF2_zero_point_change_to_the_top_eV": -0.17, "rev-vdW-DF2_prefactor_over_the_top_at_300_°C_per_s": "8.8e+12", "log10_rate_constant_per_s": {"rev-vdW-DF2": [4.8, 6.2, 7.3], "r²SCAN+rVV10": [3.6, 5.3, 6.5], "optB88-vdW": [4.2, 5.8, 6.9], "RPBE": [5.0, 6.4, 7.4], "range": [1.4, 1.1, 0.9], "range_without_RPBE": [1.2, 0.9, 0.8]}}, "backward": {"rev-vdW-DF2_zero_point_change_to_the_top_eV": -0.04, "rev-vdW-DF2_prefactor_over_the_top_at_300_°C_per_s": "3.1e+13", "log10_rate_constant_per_s": {"rev-vdW-DF2": [10.3, 10.9, 11.4], "r²SCAN+rVV10": [8.6, 9.5, 10.2], "optB88-vdW": [9.7, 10.4, 10.9], "RPBE": [11.9, 12.3, 12.5], "range": [3.3, 2.8, 2.3], "range_without_RPBE": [1.7, 1.4, 1.2]}}, "from_the_gas": {"about": "Of an ideal gas that is trapped at every collision, and then either leaves or takes this step, on 15 sites a nm². It assumes a free way to where the path begins, which may be a ready hole in the layer, so the real chance may be orders of magnitude lower.", "collisions_per_site_and_s_at_10_Pa": [14000.0, 13000.0, 12000.0], "log10_chance_per_collision_if_the_way_in_is_free": {"rev-vdW-DF2": [-5.3, -5.0, -4.7], "r²SCAN+rVV10": [-3.7, -3.7, -3.6], "optB88-vdW": [-5.4, -5.0, -4.7], "RPBE": [-17.6, -15.1, -13.4], "range": [13.9, 11.4, 9.8], "range_without_RPBE": [1.7, 1.3, 1.1]}}}, "in_rev-vdW-DF2": {"apart": {"CH3OH*": "O to 1 Rh", "CH2OH*": "C to 1 Rh", "H*": "H to 3 Rh"}, "along_the_path": {"before": {"eV_against_the_top_on_the_structures_mesh": -0.57, "parting_C1–H3_Å": 1.19, "bonded": "H to 1 Rh"}, "top": {"eV_against_the_top_on_the_structures_mesh": 0.0, "parting_C1–H3_Å": 1.77, "bonded": "H to 1 Rh"}, "after": {"eV_against_the_top_on_the_structures_mesh": -0.25, "parting_C1–H3_Å": 2.36, "bonded": "C to 1 Rh; H to 3 Rh"}}, "at_the_top": {"bonds_to_the_slab_Å": {"H3–Rh(s)": [1.67]}, "own_bonds_Å": {"C1–H2": 1.09, "C1–H4": 1.09, "C1–O5": 1.31, "O5–H6": 1.0}, "bader_charge_e": 0.41, "bader_charges_e": {"C1": 0.65, "H2": 0.13, "H3": -0.08, "H4": 0.15, "O5": -1.06, "H6": 0.62}, "work_function_eV": {"the_layer_alone": 7.07, "with_it": 6.4}, "wavenumbers_cm-1": "778i 88 110 183 215 261 381 652 919 1021 1114 1276 1403 1461 1604 3050 3188 3266", "to_the_nearest_spectators_Å": ["H6–O(l) 1.76", "H2–O(l) 2.21", "H4–O(l) 2.24"], "structure_Å": "C1 0.00 0.00 2.70; H2 -0.83 0.69 2.57; H3 0.11 -0.80 1.12; H4 1.02 0.37 2.75; O5 -0.21 -1.10 3.37; H6 -1.18 -1.31 3.36; Rh(s) 0.00 0.27 -0.16; O(l) -2.69 -1.28 2.46; O(l) -2.71 1.85 2.52; O(l) 2.68 1.86 2.53"}}, "notes": ["In RPBE the reactant lies above the free molecule at this structure, so barriers and rates from that state mean little there."], "doubts": ["The barrier to getting through the layer from the gas has no estimate here, and may be what limits this step."], "run_times": ["a search for a fragment's layers with the learned potential PET-MAD (104 atoms): 1,546 s on 16 vCPUs (AMD EPYC).", "anneals by molecular dynamics, and relaxations with a learned potential, and not DFT (84 atoms): 80 s on one shared H100.", "relaxations with a learned potential, and not DFT (84 atoms): 2 s on one shared H100.", "rev-vdW-DF2 relaxation of a slab in our DFT code, 4 runs (84 atoms): 51 to 101 s each on 16 vCPUs (AMD EPYC).", "rev-vdW-DF2 single point on a slab in our DFT code, with a search for lower electronic states, 3 runs (84 to 90 atoms): 80 to 695 s each on 16 vCPUs (AMD EPYC, Intel Xeon).", "a search for a fragment's poses with the learned potential PET-MAD (70 atoms): 238 s on 16 vCPUs (AMD EPYC).", "a search for a step's saddles with the learned potential PET-MAD, 2 runs (70 to 90 atoms): 1,145 to 1,708 s each on 16 vCPUs (AMD EPYC).", "a search for a fragment's poses among spectators with the learned potential PET-MAD (90 atoms): 480 s on 16 vCPUs (AMD EPYC).", "rev-vdW-DF2 search for a saddle and its ends in our DFT code, with the learned potential PET-MAD choosing the steps (90 atoms): 1,122 s on 16 vCPUs (AMD EPYC).", "r²SCAN+rVV10 single point on a slab in our DFT code, with a search for lower electronic states, 2 runs (84 to 90 atoms): 171 to 172 s each on 16 vCPUs (AMD EPYC).", "optB88-vdW single point on a slab in our DFT code, with a search for lower electronic states, 2 runs (84 to 90 atoms): 48 to 84 s each on 16 vCPUs (AMD EPYC, Intel Xeon).", "RPBE single point on a slab in our DFT code, with a search for lower electronic states, 2 runs (84 to 90 atoms): 43 to 48 s each on 16 vCPUs (AMD EPYC).", "rev-vdW-DF2 force constants of an adsorbate by finite differences in our DFT code (90 atoms): 1,678 s on 16 vCPUs (Intel Xeon)."]}